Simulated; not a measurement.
{"formula": "CdZn3Te4", "space_group": "P-43m", "property": "barrier to an ion's migration", "of": {"ion": "Zn", "charge": 2, "mechanism": "vacancy", "path": "the easiest"}, "method": {"name": "HSE06 in a supercell, on paths from nudged elastic bands in the learned potential PET-MAD", "program": "The DFT code, with UPET 0.3.1 and ASE 3.30 for the paths", "known_error": "In our tests on 21 barriers of charged defects in insulators, nearly all of them vacancies, HSE06 missed the measured one by 0.16 eV on average and was too low in 17, where r²SCAN missed by 0.13 eV."}, "notes": ["The barrier is the least energy, above the lowest form of one isolated vacancy, at which the hops that were found join into an endless path. The energy to make the vacancy, its binding to other defects, and zero-point motion are left out.", "The potential's own values and the size corrections come from structures that the learned potential PET-MAD relaxed and DFT didn't. The potential was trained on r²SCAN, and has no notion of charge.", "Each energy has its own size correction, for the strain between the defect and its periodic copies, which the potential finds in a cell of 256 atoms. By a sum over point charges, the charge's interaction with its copies makes the barrier too high by about 0.4 eV divided by the static permittivity, which wasn't calculated.", "HSE06 samples the supercell's whole zone with one special k-point.", "Fixed settings of the search for hops, unless a run says otherwise: BFGS relaxes the defect's forms to 0.015 eV/Å or for 150 steps, whichever comes first. A band starts with 5 to 9 images between its ends, and has springs of 1 eV/Å² and the improved tangent. FIRE moves it to 0.3 eV/Å or for 25 steps, and then, with its top image climbing and looser limits for the others, to 0.04 eV/Å or for 80 steps. A band that passes a resting place is split there. A top image that hasn't settled is then moved on its own, by BFGS. A hop is given up if its ends relax to other places, if over 0.12 eV/Å is left on its top image, or if an atom jumps over 2.2 Å between images. In a larger cell BFGS relaxes each form and saddle to 0.01 eV/Å or for 110 steps, with a saddle kept from moving along its band. Any band still running 120 minutes into the search is stopped, and so is any relaxation at 180 minutes.", "Fixed settings of DFT's correction of a hop: it takes up to 10 quasi-Newton steps, which start from the potential's force constants and move no atom over 0.2 Å. They end once the next is predicted to change the energy by under 0.02 eV, or 0.06 after the last that is allowed, and that change is added. A saddle whose first forces reach 0.15 eV/Å (rms) is also tested by a step off it, if any step is left. HSE06 takes its own such steps after the semilocal functional's, from that one's geometry and force constants wherever it has settled the cell.", "The values leave out spin–orbit coupling.", "The remaining notes are on the crystal's structure and ground state.", "The gap in r²SCAN+rVV10 is typically 20 to 30% too narrow, by our tests.", "With spin–orbit coupling a gap in r²SCAN+rVV10 is usually too narrow, so it needn't be nearer the real one than the gap without."], "caution": "Some of these results are doubtful; see the notes after them.", "values": {"barrier_eV": 1.32, "path_crosses_the_crystal": "in all three directions", "hops_calculated_in_DFT": [{"between": "two Zn sites", "length_Å": 4.38, "direction": "along ⟨110⟩", "saddle_above_the_lowest_form_eV": 1.32}], "neighbours_of_the_moving_ion": {"at_the_limiting_saddle": "3 Te at 2.48 to 2.68 Å and 1 Zn at 3.24 Å", "nearest_other_atom_there": "Te at 3.67 Å", "nearest_Te_there_had_they_not_moved": "2.13 to 2.75 Å", "nearest_Te_when_it_is_on_its_lattice_site": "4 at 2.65 Å"}, "size_correction_in_the_barrier_eV": 0.01, "by_the_learned_potential_alone": {"barrier_eV": 1.34, "energies_along_the_limiting_hop_without_size_correction_eV": [0.0, 0.16, 0.6, 1.17, 1.33, 1.29, 1.22, 0.99, 0.58, 0.19, 0.0], "limiting_hop_bows_by_Å": 1.0}}, "structure": {"cell": {"a": 6.192}, "sites": [["Cd", "1a", 0, 0, 0], ["Zn", "3c", 0, 0.5, 0.5], ["Te", "4e", 0.2598, 0.2598, 0.2598]], "relaxed_in": "r²SCAN+rVV10", "starting_structure": "an ordered model of a disordered alloy, made by putting other elements into a structure from the Materials Project or the Crystallography Open Database and relaxing it with the learned potential PET-OMat"}, "ground_state": {"method": "r²SCAN+rVV10", "program": "dft", "energy_above_hull_meV_per_atom": 11, "magnetic_order": "none"}, "notes_on_the_results": {"notes": ["The supercell has 64 atoms and repeats every 12.4 Å, with the crystal's lattice held. The vacancy is made by removing Zn²⁺, against a uniform background charge, so no polaron goes with it. The lattice is r²SCAN+rVV10's, and HSE06's own could give another barrier. Nothing is added to HSE06 for the dispersion forces that the ground state's method has. The potential has no notion of charge, so its own energies may be those of another charge.", "For comparison, r²SCAN+rVV10 by the DFT code puts the limiting saddle 1.28 eV above the same form of the vacancy, with the same correction for the cell's size, where HSE06 has 1.32.", "On the vacancy and the saddle as r²SCAN+rVV10 had relaxed them, HSE06 found forces of 0.04 and 0.04 eV/Å (rms), so small that the gain from relaxing was only estimated.", "In the supercell the potential has 1.33 eV for the saddle that limits its own easiest path, and on the same structures, with no atom moved, a second potential, PET-OMat, has 1.24 eV.", "The search follows a limited number of forms and hops, and can miss a lower path. Of 3 candidate hops, 2 were followed to a saddle."]}, "run_times": {"this_property": ["HSE06 single point (8 atoms, 3×3×3 k-mesh): 8 s on 16 vCPUs (AMD EPYC).", "HSE06 single point, 2 runs (63 atoms, 1 k-point, charged cell): 64 to 66 s each on 32 vCPUs (AMD EPYC).", "r²SCAN+rVV10 single point (8 atoms, 3×3×3 k-mesh): 10 s on 4 vCPUs (Intel Xeon).", "r²SCAN+rVV10 single point, 4 runs (63 atoms, 1 k-point, charged cell): 16 to 19 s each on 16 vCPUs (AMD EPYC), summing to 71 s.", "The learned potential PET-MAD, relaxations and nudged elastic bands for a vacancy's hops (63 atoms, at least 2 paths, minima and saddles relaxed again with 255 atoms): 2.7 min on 16 vCPUs (AMD EPYC).", "The learned potential PET-MAD, finite-difference Hessian to precondition DFT's steps, 2 runs (63 atoms): 55 to 57 s each on 4 vCPUs (AMD EPYC).", "Together these used 2.4 vCPU-hours."]}}